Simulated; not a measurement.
{"formula": "TlCa2PuBr8", "space_group": "P2/m", "property": "Bader charges", "method": {"name": "r²SCAN+U (U = 1 eV on Pu), with Bader's analysis of the density", "program": "our DFT code", "known_error": "In our tests on over 100 crystals, our DFT code's and VASP's mean charges of an element differed by 0.01 e in the median, and by about 0.3 e at most, in perchlorates, where our DFT code's match a calculation with all the electrons."}, "notes": ["Sites are numbered by element in the order of the structure's list, and are given only where an element's atoms differ by 0.05 e or more.", "A Bader charge is not an oxidation state: in a salt it's usually smaller, and in an alloy it also counts how the atoms share the space.", "Our own script averages the atoms' charges, and gives any maximum of the density on a bond between two like atoms of a non-metal or metalloid to those atoms.", "The values leave out spin–orbit coupling.", "The remaining notes are on the crystal's structure and ground state.", "r²SCAN+U can choose the wrong magnetic order, or give one to a crystal that really has none."], "caution": "The crystal's structure or ground state is in some doubt; see the notes after the results.", "values": {"mean_charges_e": {"Tl": 0.7, "Ca": 1.59, "Pu": 1.97, "Br": -0.73}, "charges_of_unlike_sites_e": {"Br1": -0.76, "Br2": -0.76, "Br3": -0.7}, "mean_basin_volumes_Å3": {"Tl": 31.9, "Ca": 14.4, "Pu": 21.8, "Br": 42.2}}, "structure": {"cell": {"a": 6.766, "b": 8.98, "c": 7.076, "beta": 90.36}, "sites": [["Tl", "1a", 0, 0, 0], ["Ca", "2l", 0.5, 0.2457, 0.5], ["Pu", "1b", 0, 0.5, 0], ["Br", "2m", 0.2689, 0, 0.6302], ["Br", "2n", 0.2613, 0.5, 0.6625], ["Br", "4o", 0.2539, 0.2794, 0.1632]], "relaxed_in": "r²SCAN+U (U = 1 eV on Pu)", "starting_structure": "a calculated one from the Alexandria database"}, "ground_state": {"method": "r²SCAN+U", "program": "our DFT code", "energy_above_hull_meV_per_atom": 51, "magnetic_order": "ferromagnetic", "kind_of_order_is_decided_in_this_method": false}, "notes_on_the_results": {"notes": ["The basins leave out 2% of the cell, where the density is under 0.001 electrons per bohr³.", "The remaining notes are on the crystal's structure and ground state.", "The ground state's moments on plutonium are the spins alone, without the orbital moments that spin–orbit coupling brings. The real moments on plutonium, and their order, may be quite different, or they may vanish.", "The magnetic order is undecided, since the lowest states are too close to rank with confidence.", "The gap depends on the order: in r²SCAN+U and on the same k-points, another state, with opposed spins and no net moment, has a gap that is 0.06 eV wider."]}, "run_times": {"this_property": ["Our DFT code, r²SCAN+U single point with Bader charges (12 atoms, 108 k-points, spin-polarised): 72 s on 16 vCPUs (Intel Xeon)."]}}